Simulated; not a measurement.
{"material": "amorphous Ge₄₉Se₄₀Te₁₁", "family": "selector and phase-change alloys", "design": {"base": "Ge", "second": "Te", "second_percent": 11, "third": "Se", "third_percent": 40, "fourth": null, "fourth_percent": 0}, "nominal_atomic_percent": {"Ge": 49.0, "Se": 40.0, "Te": 11.0}, "method": "One cell of this glass, which learned potentials quenched from the melt and DFT then relaxed. One cell's values scatter about the glass's. The melts were cooled under a load, which was chosen to bring six trial glasses near their measured densities. So fast a quench leaves more disorder than a real glass has, and the composition may really crystallise or unmix. VASP then calculated the cells in r²SCAN+rVV10 at one k-point, without spin. A cell counts as relaxed if no force is over 0.15 eV/Å. A learned potential proposes how the ions follow a strain or a field, and directions in which it slides are pinned. That can leave one cell's modulus a fifth too high. The moduli are Voigt's averages, an upper bound. Neighbours are counted within 0.4 Å of the sum of their covalent radii but not across four-membered rings, and their means are over the atoms. The mean bond length averages each kind of bond's median. The formation energy is from the elements' crystals and molecules, whose runs had their own cutoff and k-meshes, with no correction. The electrons' responses are plain r²SCAN's. The spectrum is of independent electrons on a finer mesh, with the empty bands raised by HSE06's shift. Tauc's line is fitted where α is 100,000 to 400,000 per cm. The index is at 1550 nm, from that spectrum alone. The index leaves out the defects' absorption, below the Tauc gap or under 0.25 eV in r²SCAN. A nearly gapless cell's index can be a fifth from the others'.", "check_against_measurements": {"summary": "Against measurements on chalcogenide films and glasses, this method's mean error, and its root-mean-square error in a change, were: density 3% low and 4% (32 cases, and 1 with no value); Young's modulus 14% low and 20% (32 cases); index 7% high and 11% (18 cases); dielectric constant κ 4% high and 24% (8 cases, and 2 with no value); Tauc gap 22% low and 29% (27 cases). Over amorphous materials of all sorts, they were 1% high and 2% for 50 bond lengths, and 1% high and 13% for 53 coordination numbers. Between like materials the Tauc gap did no better than predicting no change. There were too few cases to judge dielectric constant κ. No formation energy or thermal conductivity was compared.", "properties": {"density": {"bar": "met", "least_change_taken_as_resolved": "10%"}, "Young's modulus": {"bar": "missed, with an error in a change of 20%, against a bar of 13% and 44% for predicting no change", "least_change_taken_as_resolved": "22%"}, "refractive index": {"bar": "missed, with an error in a change of 11%, against a bar of 3.5% and 22% for predicting no change", "least_change_taken_as_resolved": "13%"}, "mean bond length": {"bar": "missed, with an error in a change of 2.7% among films, against a bar of 2% and 22% for predicting no change", "least_change_taken_as_resolved": "4%"}, "mean coordination number": {"bar": "missed, with an error in a change of 13% (15% among films), against a bar of 10% and 69% for predicting no change", "least_change_taken_as_resolved": "17%"}}, "failed": {"Tauc gap, between like materials": "an error in a change of 29%, against a bar of 9% and 24% for predicting no change"}}, "atoms_in_the_cell": {"Ge": 49, "Se": 40, "Te": 11}, "density_g_per_cm3": 4.912, "youngs_modulus_gpa": 26.853, "mean_coordination": 2.98, "mean_bond_length_angstrom": 2.516, "formation_energy_ev_per_atom": -0.076, "static_dielectric_constant": 21.53, "refractive_index": 3.701, "tauc_gap_ev": 0.733, "bulk_modulus_gpa": 21.27, "shear_modulus_gpa": 10.411, "electronic_dielectric_constant": 11.535, "hse06_gap_between_levels_at_gamma_ev": 1.021, "failures": [], "structure_from_the_learned_potential": {"cubic_cell_side_angstrom": 13.987, "positions_angstrom": {"Ge": [[2.272, 11.765, 8.884], [5.571, 4.372, 13.759], [8.464, 11.925, 12.823], [12.94, 6.113, 0.201], [12.722, 13.466, 13.336], [1.263, 8.658, 10.672], [1.075, 9.049, 13.149], [3.639, 2.861, 4.307], [2.477, 4.855, 3.151], [9.466, 7.357, 12.379], [0.84, 7.736, 7.099], [5.906, 8.24, 4.818], [13.501, 10.13, 0.867], [11.247, 4.956, 9.631], [5.774, 0.608, 11.172], [8.844, 3.585, 4.733], [11.264, 11.192, 7.894], [7.761, 13.355, 8.24], [7.942, 4.666, 6.828], [8.559, 6.003, 1.776], [2.687, 0.258, 11.533], [9.117, 1.216, 5.492], [2.484, 9.794, 1.998], [12.309, 7.113, 10.109], [6.939, 8.731, 0.023], [0.764, 2.655, 6.723], [8.85, 7.834, 8.558], [1.321, 1.392, 1.439], [9.663, 11.793, 1.791], [11.264, 1.992, 1.064], [3.313, 10.794, 5.697], [1.458, 7.664, 2.998], [13.86, 2.235, 10.372], [12.36, 2.004, 7.015], [5.475, 4.969, 6.499], [8.371, 0.492, 0.054], [2.437, 0.821, 6.463], [3.525, 7.608, 7.871], [12.518, 10.647, 5.631], [4.034, 7.104, 12.516], [12.829, 0.507, 8.919], [11.192, 8.786, 8.582], [5.501, 2.258, 2.874], [7.466, 9.249, 10.153], [13.15, 3.141, 3.842], [7.507, 13.333, 4.834], [8.175, 10.876, 4.992], [7.683, 3.022, 13.462], [7.279, 12.739, 10.622]], "Se": [[11.552, 11.275, 0.062], [9.334, 4.835, 13.672], [12.032, 7.8, 12.406], [4.231, 6.356, 4.995], [7.24, 2.533, 11.11], [0.476, 9.923, 8.801], [5.941, 13.326, 6.679], [3.582, 8.565, 10.296], [5.846, 10.969, 9.938], [1.199, 1.95, 12.371], [3.934, 1.009, 9.661], [9.167, 8.479, 0.807], [0.84, 11.567, 2.177], [9.411, 9.967, 11.306], [0.594, 6.473, 10.065], [4.455, 13.98, 13.091], [11.426, 0.556, 5.35], [4.42, 2.778, 6.559], [1.359, 6.795, 13.865], [6.375, 11.006, 13.836], [8.818, 11.235, 7.432], [4.118, 2.983, 1.032], [12.044, 8.233, 6.375], [1.406, 9.18, 5.123], [4.296, 4.753, 11.83], [6.632, 7.65, 11.857], [10.621, 0.848, 12.844], [1.354, 12.358, 11.114], [13.051, 0.312, 1.735], [2.37, 0.814, 3.922], [3.149, 10.053, 13.692], [1.266, 3.485, 8.934], [9.628, 0.407, 2.183], [5.047, 9.364, 6.911], [4.978, 5.873, 8.656], [8.824, 1.463, 7.867], [0.469, 3.729, 1.776], [10.45, 10.854, 4.018], [7.53, 3.508, 2.687], [12.01, 3.468, 11.304]], "Te": [[5.718, 6.699, 1.291], [4.591, 10.47, 3.304], [10.907, 4.766, 3.574], [12.749, 8.077, 2.309], [0.426, 13.094, 7.316], [6.051, 13.718, 2.659], [8.363, 7.188, 6.053], [11.303, 4.411, 7.092], [8.736, 5.575, 9.972], [11.241, 12.772, 10.0], [0.703, 4.944, 5.347]]}}, "structure_relaxed_by_dft": {"cubic_cell_side_angstrom": 14.003, "positions_angstrom": {"Ge": [[2.269, 11.757, 9.006], [5.53, 4.487, 13.754], [8.449, 11.934, 12.77], [12.856, 5.984, 0.057], [12.779, 13.498, 13.476], [1.321, 8.612, 10.798], [0.991, 9.107, 13.233], [3.681, 2.764, 4.299], [2.503, 4.808, 3.246], [9.416, 7.158, 12.369], [0.84, 7.918, 7.228], [5.9, 8.372, 4.698], [13.29, 10.033, 0.904], [11.328, 4.93, 9.556], [5.761, 0.596, 11.174], [8.863, 3.55, 4.692], [11.333, 11.213, 7.879], [7.803, 13.343, 8.216], [8.018, 4.693, 6.771], [8.554, 6.25, 1.843], [2.645, 0.298, 11.59], [9.128, 1.182, 5.456], [2.297, 9.669, 2.178], [12.407, 7.069, 10.043], [6.976, 8.816, 13.94], [0.764, 2.658, 6.75], [8.912, 7.821, 8.475], [1.404, 1.254, 1.556], [9.642, 11.967, 1.882], [11.397, 2.159, 1.001], [3.38, 10.962, 5.884], [1.217, 7.307, 2.559], [13.871, 2.223, 10.393], [12.377, 1.952, 7.047], [5.54, 4.997, 6.446], [8.436, 0.497, 0.063], [2.479, 0.846, 6.545], [3.594, 7.547, 7.569], [12.719, 10.669, 5.642], [4.173, 7.314, 12.464], [12.854, 0.464, 8.979], [11.267, 8.783, 8.537], [5.524, 2.25, 2.817], [7.55, 9.285, 10.082], [13.281, 2.963, 3.943], [7.561, 13.317, 4.798], [8.259, 10.854, 4.923], [7.604, 3.045, 13.503], [7.276, 12.769, 10.591]], "Se": [[11.467, 11.37, 0.099], [9.311, 4.911, 13.76], [11.977, 7.726, 12.335], [4.133, 6.504, 5.079], [7.211, 2.507, 11.12], [0.433, 9.956, 9.051], [5.992, 13.263, 6.655], [3.611, 8.581, 10.338], [5.886, 10.958, 9.888], [1.151, 2.011, 12.41], [3.895, 0.934, 9.674], [9.156, 8.577, 0.815], [0.559, 11.361, 2.381], [9.431, 10.075, 11.281], [0.697, 6.417, 10.231], [4.461, 13.999, 13.1], [11.463, 0.536, 5.332], [4.508, 2.759, 6.542], [1.297, 6.793, 0.034], [6.299, 11.025, 13.732], [8.878, 11.21, 7.39], [4.119, 3.048, 1.008], [12.1, 8.267, 6.305], [1.448, 9.399, 5.378], [4.182, 4.916, 11.878], [6.668, 7.666, 11.796], [10.672, 0.762, 12.835], [1.267, 12.449, 11.184], [13.054, 0.394, 1.867], [2.448, 0.658, 3.985], [3.002, 10.132, 13.916], [1.273, 3.479, 8.982], [9.706, 0.651, 2.189], [5.166, 9.422, 6.889], [5.022, 5.892, 8.618], [8.875, 1.42, 7.856], [0.598, 3.611, 1.889], [10.566, 10.947, 3.941], [7.33, 3.792, 2.787], [11.927, 3.4, 11.26]], "Te": [[5.8, 6.838, 1.317], [4.399, 10.624, 3.34], [10.999, 4.403, 3.392], [12.438, 7.888, 2.163], [0.446, 13.077, 7.363], [6.193, 13.745, 2.558], [8.411, 7.193, 5.944], [11.329, 4.35, 7.023], [8.816, 5.572, 9.951], [11.249, 12.733, 10.024], [0.736, 4.963, 5.403]]}}, "run_times": ["melt and quench on a learned NEP in LAMMPS, and an anneal on PET-MAD-S 1.6, 6 runs (100 atoms): 1,473 to 1,800 s each on 4 vCPUs (AMD EPYC).", "r²SCAN+rVV10 relaxation in VASP, 6 runs (100 atoms): 490 to 1,274 s each on 16 vCPUs (AMD EPYC, Intel Xeon).", "r²SCAN response to a field in VASP, 4 runs (100 atoms): 2,149 to 3,060 s each on 16 vCPUs (AMD EPYC, Intel Xeon).", "r²SCAN+rVV10 force constants in VASP, 4 runs (100 atoms): 420 to 930 s each on 16 vCPUs (AMD EPYC, Intel Xeon).", "r²SCAN+rVV10 elastic constants in VASP, 6 runs (100 atoms): 598 to 1,309 s each on 16 vCPUs (AMD EPYC, Intel Xeon).", "HSE06 levels in VASP, 4 runs (100 atoms): 163 to 210 s each on 16 vCPUs (AMD EPYC).", "r²SCAN optical spectrum in VASP, 4 runs (100 atoms): 392 to 1,023 s each on 16 vCPUs (AMD EPYC)."]}